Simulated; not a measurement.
{"formula": "Na2MgSiO4", "space_group": "Pna2_1", "property": "lattice thermal conductivity", "of": {"temperature_K": 300}, "method": {"name": "the phonons' Boltzmann equation with three-phonon, four-phonon and isotope scattering, and wave-like tunnelling between branches, on forces from r²SCAN", "program": "The DFT code, and phono3py 4.13, with our own scripts for the force constants, the four-phonon rates and the isotopes' scattering", "known_error": "In our test of r²SCAN near 300 K on 7 crystals with such strongly damped phonons, it was typically a factor of 1.4 from the measured value, and mostly too low. Our first tests had four-phonon rates from the quartic constants alone. With this record's method, on r²SCAN's or r²SCAN+rVV10's forces from the DFT code, 68 crystals' conductivities near 300 K lay a median of 12% above their measured values, and missed them by a factor of 1.3 on average. Most of those have no molecular ion."}, "notes": ["The conductivity is a mean over directions, for the perfect lattice as it is at 0 K, whether or not that survives to this temperature.", "The force constants were fitted to the forces in 70 randomly displaced supercells, with Born charges found by perturbation theory with r²SCAN.", "The strongest bonds set the cubic forces' share, which says little of a loosely held atom.", "The carriers' medians are weighted by the heat that each mode carries, and that of the free path needn't be the product of the other two. These medians follow whichever modes still carry the heat, so more scattering can raise them.", "Branches are counted from the lowest at each wavevector.", "The phonons' mesh has 189 wavevectors, and a listed mode's share of the heat is that of all its equivalent wavevectors together. The modes nearest Γ also stand for the longer waves that the mesh misses, so their shares, and those of the lowest frequencies, depend on the mesh. The four-phonon rates are sampled at random, so the lifetime and share of a mode that is scattered mostly that way can be far off.", "Tunnelling between branches is in the conductivity, and is left out of the shares of the heat and of the medians.", "An element's sites are numbered in the order in which the structure lists them.", "Wavevectors q are in the reciprocal axes of the conventional cell.", "The remaining notes are on the crystal's structure and ground state.", "The gap in r²SCAN is typically 20 to 30% too narrow, by our tests."], "caution": "Some of these results are doubtful; see the notes after them.", "values": {"conductivity_W_per_m_K": 1.7, "conductivity_by_axis_W_per_m_K": {"a": 1.2, "b": 1.4, "c": 2.5}, "isotopically_pure_conductivity_W_per_m_K": 1.7, "conductivity_in_100_nm_grains_W_per_m_K": 1.5, "conductivity_by_axis_within_one_100_nm_grain_W_per_m_K": {"a": 1.2, "b": 1.3, "c": 2.0}, "frequency_below_which_heat_is_carried_in_100_nm_grains_cm-1": {"50%": 128, "90%": 326}, "percent_of_heat_by_the_lowest_three_branches_in_100_nm_grains": 39, "lattice_thermal_diffusivity_mm2_per_s": 0.72, "isochoric_heat_capacity_MJ_per_m3_K": 2.37, "heat_carriers": {"median_free_path_nm": null, "median_speed_km_per_s": 3.1, "median_lifetime_ps": null, "percent_of_heat_capacity_that_carries_half_the_heat": null}, "frequency_below_which_heat_is_carried_cm-1": {"50%": 61, "90%": 293}, "percent_of_heat_by_frequency_cm-1": {"0 to 50": 46, "50 to 100": 10, "100 to 150": 11, "150 to 200": 14, "200 to 250": 6, "250 to 300": 4, "300 to 350": 3, "350 to 400": 1, "400 to 450": 1, "over 450": 4}, "percent_of_heat_by_branch": {"1": 22, "2": 28, "3": 3, "4": 2, "5": 0, "6": 0, "7 to 96": 45}, "modes_that_carry_the_most_heat": [{"branch": 2, "at": "q = (0, 0, 1/7)", "equivalent_wavevectors": 2, "frequency_cm-1": 31, "speed_km_per_s": 4.6, "lifetime_ps": null, "percent_of_heat": null}, {"branch": 1, "at": "q = (0, 0, 1/7)", "equivalent_wavevectors": 2, "frequency_cm-1": 31, "speed_km_per_s": 4.5, "lifetime_ps": null, "percent_of_heat": null}, {"branch": 2, "at": "q = (0, 1/9, 0)", "equivalent_wavevectors": 2, "frequency_cm-1": 32, "speed_km_per_s": 4.4, "lifetime_ps": null, "percent_of_heat": null}, {"branch": 1, "at": "q = (1/3, 1/9, 1/7)", "equivalent_wavevectors": 8, "frequency_cm-1": 42, "speed_km_per_s": 3.5, "lifetime_ps": null, "percent_of_heat": null}, {"branch": 2, "at": "q = (0, 1/9, 1/7)", "equivalent_wavevectors": 4, "frequency_cm-1": 37, "speed_km_per_s": 4.0, "lifetime_ps": null, "percent_of_heat": null}, {"branch": 1, "at": "q = (1/3, 0, 1/7)", "equivalent_wavevectors": 4, "frequency_cm-1": 34, "speed_km_per_s": 2.8, "lifetime_ps": null, "percent_of_heat": null}, {"branch": 1, "at": "q = (0, 1/9, 1/7)", "equivalent_wavevectors": 4, "frequency_cm-1": 31, "speed_km_per_s": 3.2, "lifetime_ps": null, "percent_of_heat": null}, {"branch": 3, "at": "q = (0, 1/9, 0)", "equivalent_wavevectors": 2, "frequency_cm-1": 45, "speed_km_per_s": 6.3, "lifetime_ps": null, "percent_of_heat": null}], "heat_capacity_weighted_anharmonic_linewidth_percent_of_frequency": 5.7, "that_linewidth_without_four_phonon_scattering_percent": 3.0, "cubic_forces_at_classical_thermal_displacements_percent_of_harmonic": 16, "four_phonon_percent_of_heat_carrying_phonons_scattering": 37, "tunnelling_percent_of_conductivity": 48}, "structure": {"cell": {"a": 10.91, "b": 5.267, "c": 7.038}, "sites": [["Na", "4a", 0.0892, 0.237, 0], ["Na", "4a", 0.1572, 0.7088, 0.2461], ["Mg", "4a", 0.1577, 0.6979, 0.75], ["Si", "4a", 0.0939, 0.194, 0.498], ["O", "4a", 0.0526, 0.7473, 0.9696], ["O", "4a", 0.111, 0.8875, 0.5273], ["O", "4a", 0.1444, 0.338, 0.6884], ["O", "4a", 0.1707, 0.2778, 0.3074]], "relaxed_in": "r²SCAN", "starting_structure": "a measured one from the Crystallography Open Database"}, "ground_state": {"method": "r²SCAN", "program": "dft", "energy_above_hull_meV_per_atom": 0, "magnetic_order": "none"}, "notes_on_the_results": {"notes": ["The isotopes' scattering is by Tamura's formula, with each atom's density of modes from our own sum over 10,416 wavevectors, in place of phono3py's widths.", "The four-phonon rates are our own sum of the golden rule. Beside the quartic constants, their amplitude has the cubic ones in second order, which cancel much of the quartic term where stiff bonds swing. Here four-phonon scattering still gives much of the mean linewidth. Small errors in the fitted constants can spoil that cancellation, so the linewidth may be too high, and the conductivity too low.", "Resonances, which the three-phonon rates already count, are subtracted from the four-phonon ones, and a rate that then falls below zero is set to zero.", "The conductivity along a may not be converged, since the mesh of phonons has no more wavevectors along a than the coarser one that checks it.", "In a piezoelectric crystal single modes' lifetimes are sensitive to the dynamical quadrupoles, which are left out. So the listed modes have no lifetimes or shares of the heat, and only the speed is given for the carriers.", "The conductivity would be 59% higher without four-phonon scattering, and unchanged in the relaxation-time approximation.", "Our own correction for the longest sound waves, which phono3py's mesh samples poorly, gives 7% of the conductivity.", "The grains' walls are taken to scatter every phonon. The conductivity in grains includes 0.82 W/(m K) of tunnelling, which was calculated again with the walls' scattering added to the modes' widths. The values by axis within one grain include tunnelling.", "Tunnelling isn't calculated again for the mean values without four-phonon scattering and with one isotope of each element, but is held at 0.82 W/(m K).", "By the fitted force constants, the lowest optical mode at Γ is 59 cm⁻¹, with 72% of its kinetic energy on Na (59% on Na1 and 12% on Na2) and 15% on O; and the lowest mode of the waves that double the cell, at q = (1/2, 0, 0), is 43 cm⁻¹, moving the atoms mostly along b, with 40% of its kinetic energy on Na (26% on Na1 and 15% on Na2), 33% on O, 14% on Si and 13% on Mg. A mode can be low because its atoms are heavy, so these shares needn't show which atom is held most loosely.", "At 300 K its phonons are strongly damped. Heat then also shifts their frequencies, which is left out, and can change the value by a third or more.", "A separate calculation of its harmonic spectrum, by frozen waves, found no imaginary mode at its own wavevectors."]}, "run_times": {"this_property": ["Drawing of randomly displaced supercells: 3 s on 4 vCPUs (AMD EPYC).", "r²SCAN single point, 70 runs: from 6 s (96 atoms, 3 k-points) to 57 s (160 atoms, 4 k-points) on 16 vCPUs, summing to 18 min.", "r²SCAN single point, 4 runs (96 atoms, 2 k-points): 19 to 20 s each on 4 vCPUs (Intel Xeon), summing to 79 s.", "r²SCAN DFPT permittivity and Born charges with their ground state (32 atoms, 36 k-points, further k-points of its own for the field's response): 26 s on 16 vCPUs (AMD EPYC).", "phono3py and our own script, phonon Boltzmann transport with three-phonon scattering and randomly sampled four-phonon processes, after a fit of force constants to given forces (32 atoms, 189 three-phonon q-points): 15 min on 16 vCPUs (AMD EPYC).", "Together these used 8.9 vCPU-hours."]}}